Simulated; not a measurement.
{"formula": "Sr2Zn3Ge", "space_group": "Pmm2", "property": "relaxed structure and formation energy", "method": {"name": "r²SCAN", "program": "dft", "known_error": "On alloys and other crystals with few anions or none in our tests, it missed measured formation enthalpies by 0.05 eV per atom and volumes by 1.5% on average. Its competing phases and elements may have used any of our builds. Put on one zero, their energies agreed within 0.13 meV per atom in nine of ten, but about one magnetic run in fifty ended in another state."}, "notes": ["A learned potential took the relaxation's first steps, and DFT finished it. No distortion of lower symmetry was looked for, except any that an order of spins or orbitals brings, so the crystal may be unstable against one.", "The hull is built from a list of measured and predicted phases of these elements, in the same method. Most of those were relaxed by a learned potential and then loosely by DFT, which in a few left the potential's cell as it was.", "The states at the Fermi level are averaged over about 0.1 eV.", "A label such as Sr1 counts that element's sites, in the structure's order.", "The formation energy is relative to fcc Sr (ferromagnetic in r²SCAN, unlike the real metal; the moments lower that metal by about 8 meV per Sr atom), hcp Zn and diamond Ge.", "Our list of phases has no other structure of this formula, so none was compared."], "structure": {"cell": {"a": 4.313, "b": 4.536, "c": 7.672}, "sites": [["Sr", "1a", 0, 0, 0], ["Sr", "1c", 0.5, 0, 0.4824], ["Zn", "1b", 0, 0.5, 0.3207], ["Zn", "1b", 0, 0.5, 0.6526], ["Zn", "1d", 0.5, 0.5, 0.8296], ["Ge", "1d", 0.5, 0.5, 0.1565]], "relaxed_in": "r²SCAN", "before_relaxation": {"source": "a calculated one from the Alexandria database", "space_group": "Pmm2", "cell": {"a": 4.36, "b": 4.545, "c": 7.766}, "sites": [["Sr", "1a", 0, 0, 0], ["Sr", "1c", 0.5, 0, 0.4793], ["Zn", "1b", 0, 0.5, 0.3195], ["Zn", "1b", 0, 0.5, 0.6498], ["Zn", "1d", 0.5, 0.5, 0.8289], ["Ge", "1d", 0.5, 0.5, 0.1544]]}}, "values": {"formation_energy_eV_per_atom": -0.414, "energy_above_hull_meV_per_atom": 36, "cohesive_energy_eV_per_atom": 2.39, "band_gap_eV": 0.0, "states_at_fermi_level_per_eV_per_atom": 0.48, "unenhanced_sommerfeld_coefficient_mJ_per_K2_per_mol_of_atoms": 1.12, "density_g_per_cm3": 4.91, "volume_Å3_per_atom": 25.01, "magnetic_order": "none", "dimensions_of_bonding": 3, "is_polar": true, "nearest_neighbours_Å": {"Zn–Ge": 2.5, "Zn–Zn": 2.55, "Sr–Zn": 3.35}, "neighbours": {"Sr1": "8 Zn (2 at 3.35, 4 at 3.39 and 2 at 3.50 Å) and 4 Ge at 3.35 Å", "Sr2": "10 Zn (4 at 3.37, 4 at 3.39 and 2 at 3.50 Å) and 2 Ge at 3.38 Å", "Zn1": "2 Ge at 2.50 Å, 1 Zn at 2.55 Å and 6 Sr (2 at 3.35 and 4 at 3.37 Å)", "Zn2": "3 Zn at 2.55 Å and 6 Sr (4 at 3.39 and 2 at 3.50 Å)", "Zn3": "1 Ge at 2.51 Å, 2 Zn at 2.55 Å and 6 Sr (4 at 3.39 and 2 at 3.50 Å)", "Ge": "3 Zn (2 at 2.50 and 1 at 2.51 Å) and 6 Sr (4 at 3.35 and 2 at 3.38 Å)"}, "lowest_mixture_of_other_formulas": [{"formula": "SrZn5", "space_group": "Pnma", "share_of_atoms": 0.5, "formation_energy_eV_per_atom": -0.26, "structure_is_from": "the Materials Project"}, {"formula": "Sr2Ge", "space_group": "Pnma", "share_of_atoms": 0.25, "formation_energy_eV_per_atom": -0.649, "structure_is_from": "the Materials Project"}, {"formula": "SrZnGe", "space_group": "P6_3/mmc", "share_of_atoms": 0.25, "formation_energy_eV_per_atom": -0.63, "structure_is_by_analogy": true}], "energy_above_that_mixture_meV_per_atom": 36}, "notes_on_the_results": {"notes": ["The relaxed crystal is itself among the listed phases, one from Alexandria.", "No lower state came from starting with parallel spins."]}, "run_times": {"relaxation_and_ground_state": ["The learned potential PET-MAD, first guess at the structure, which DFT may not use (6 atoms): 16 s on 4 vCPUs (AMD EPYC).", "r²SCAN single point, 5 runs (6 atoms): from 12 s (192 k-points, light settings) to 33 s (630 k-points) on 4 vCPUs (AMD EPYC), summing to 1.8 min.", "r²SCAN relaxation (6 atoms, 280 k-points, 6 steps): 37 s on 4 vCPUs (AMD EPYC).", "r²SCAN relaxation (6 atoms, 630 k-points, 4 steps): 12 s on 16 vCPUs (AMD EPYC).", "r²SCAN single point with band energies (6 atoms, 320 k-points, bands at 254 k-points): 6 s on 16 vCPUs (AMD EPYC).", "Together these used 15 vCPU-minutes."]}}